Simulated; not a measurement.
{"formula": "Tl2Cu3(SeO3)6", "space_group": "P-1", "property": "effective masses", "method": {"name": "r²SCAN without spin–orbit coupling or phonons, as the bare bands' conductivity masses, averaged over each edge's carriers at 300 K", "program": "The DFT code and BoltzTraP2 26.3.1"}, "notes": ["A carrier's mass is the harmonic mean over directions.", "The distance to the next band is the least at one k-point, among the states within 0.1 eV of the edge.", "The moments are held in their order, which a real crystal may have lost at 300 K. Another order, even of nearly the same energy, can halve or double a heavy mass.", "Values are capped at 50 mₑ. A heavier mass is only rough, and the interpolation's noise can make it far too light.", "The remaining notes are on the crystal's structure and ground state.", "r²SCAN can choose the wrong magnetic order, or give one to a crystal that really has none."], "caution": "Some of these results are doubtful; see the notes after them.", "structure": {"cell": {"a": 4.742, "b": 9.697, "c": 10.106, "alpha": 67.35, "beta": 82.03, "gamma": 79.16}, "sites": [["Tl", "2i", 0.44, 0.3165, 0.6787], ["Cu", "1a", 0, 0, 0], ["Cu", "2i", 0.2065, 0.527, 0.0894], ["Se", "2i", 0.0852, 0.0764, 0.6509], ["Se", "2i", 0.3113, 0.6475, 0.6738], ["Se", "2i", 0.3793, 0.2158, 0.0357], ["O", "2i", 0.0203, 0.9643, 0.8255], ["O", "2i", 0.0731, 0.7462, 0.36], ["O", "2i", 0.104, 0.3609, 0.0388], ["O", "2i", 0.1288, 0.4946, 0.7295], ["O", "2i", 0.2599, 0.1494, 0.9213], ["O", "2i", 0.3725, 0.6937, 0.0964], ["O", "2i", 0.4233, 0.4214, 0.4252], ["O", "2i", 0.4329, 0.1056, 0.6402], ["O", "2i", 0.4829, 0.6244, 0.8192]], "relaxed_in": "r²SCAN", "starting_structure": "a measured one from the Crystallography Open Database"}, "values": {"electron_mass_mₑ": 6.4, "electron_masses_by_direction_mₑ": {"at 13° from a": 2.6, "at 17° from the normal to the ac plane": 16, "at 14° from c": 34}, "electron_density_of_states_mass_mₑ": 4.6, "effective_density_of_conduction_states_at_300_K_per_cm3": 2.5e+20, "distance_to_the_next_conduction_band_of_its_spin_eV": 0.0, "hole_mass_mₑ": 21, "hole_masses_by_direction_mₑ": {"at 29° from a": 8.6, "at 40° from the normal to the ab plane": 40, "at 32° from b": "over 50"}, "hole_density_of_states_mass_mₑ": 10, "effective_density_of_valence_states_at_300_K_per_cm3": 7.9e+20, "distance_to_the_next_valence_band_of_its_spin_eV": 0.01}, "ground_state": {"method": "r²SCAN", "program": "dft", "energy_above_hull_meV_per_atom": 0, "magnetic_order": "antiferromagnetic"}, "notes_on_the_results": {"notes": ["Holes: 8.57 mₑ at 29° from a, 40.0 at 40° from the normal to the ab plane and 230 at 32° from b, with a harmonic mean of 20.5. Their density-of-states mass, with all bands and valleys, is 9.97 mₑ. At the edge's own wavevector, the next band of its spin lies 0.14 eV lower. Among the states within 0.1 eV of the edge, that vertical distance falls to about 0.01 eV.", "The gap of these bands, 1.33 eV, is well under HSE06's, 3.48, but HSE06 can overstate the gaps of such compounds, so either may be the nearer.", "The magnetic cell is twice as large as the crystal's primitive cell. That folds the bands, so the next band can be the same one, brought from another wavevector.", "The remaining notes are on the crystal's structure and ground state.", "Without a U, the gap in r²SCAN of a compound with moments on an open d shell can be several times too narrow."], "on_the_method": {"known_error": "We have no test on magnets or on bands as narrow as its electrons' and holes', whose masses depend strongly on the functional, and whose real carriers often hop as small polarons."}}, "run_times": {"this_property": ["r²SCAN single point with band energies, 8 runs (58 atoms, 56 k-points, spin-polarised): from 5.8 min (bands at 1 k-point) to 18 min (bands at 215 k-points) on 16 vCPUs, summing to 1.7 h.", "BoltzTraP2, band interpolation and Boltzmann transport (58 atoms, 16 bands, 268 irreducible k-points): 5 s on 4 vCPUs (AMD EPYC).", "Together these used 27 vCPU-hours."]}}